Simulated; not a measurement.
{"formula": "BaErCuTe2Se", "space_group": "Cmcm", "property": "effective masses", "method": {"name": "r²SCAN+rVV10 without spin–orbit coupling or phonons, as the bare bands' conductivity masses, averaged over each edge's carriers at 300 K", "program": "Our DFT code and BoltzTraP2 26.3.1", "known_error": "We have no test with 4f electrons in the core, and in our tests against HSE06 with spin–orbit coupling, r²SCAN's mean masses were 8% off for the electrons of 12 semiconductors and 13% off for the holes of nine, which were mostly too light."}, "notes": ["A carrier's mass is the harmonic mean over directions.", "The distance to the next band is the least at one k-point, among the states within 0.1 eV of the edge.", "Spin–orbit coupling on its heavy atoms can change the masses markedly.", "Real 4f levels, which are left out, can lie within the gap, and then take the place of a band edge.", "Coordinates of k are in the reciprocal axes of the conventional cell.", "The remaining notes are on the crystal's structure and ground state.", "Er is calculated as trivalent, with its 4f electrons held in the core, so their moment and levels are left out. Its PAW file is pslibrary's, regenerated with an added f projector that was set by agreement with VASP.", "r²SCAN+rVV10 puts Cu's and Ag's filled d levels too high, so such a compound's gap is typically 0.6 to 1.1 eV too narrow, and can close.", "With spin–orbit coupling a gap in r²SCAN+rVV10 is usually too narrow, so it needn't be nearer the real one than the gap without.", "The ground state's values with spin–orbit coupling are our DFT code's without it, plus the changes that VASP finds in r²SCAN, since our DFT code can't add it with our PAW files that hold 4f electrons in the core."], "caution": "The crystal's structure or ground state is in some doubt; see the notes after the results.", "structure": {"cell": {"a": 4.302, "b": 14.651, "c": 10.763}, "sites": [["Ba", "4c", 0, 0.2686, 0.25], ["Er", "4a", 0, 0, 0], ["Cu", "4c", 0, 0.5288, 0.25], ["Te", "8f", 0, 0.3608, 0.5591], ["Se", "4c", 0, 0.9385, 0.25]], "relaxed_in": "r²SCAN+rVV10", "starting_structure": "a calculated one from the Open Quantum Materials Database"}, "values": {"electron_mass_mₑ": 0.45, "electron_masses_by_direction_mₑ": {"along a": 0.27, "along b": 0.61, "along c": 0.74}, "electron_density_of_states_mass_mₑ": 0.49, "effective_density_of_conduction_states_at_300_K_per_cm3": 8.5e+18, "conduction_bottom_at": "zone-boundary point k = (0, 1, 0)", "distance_to_the_next_conduction_band_eV": 0.55, "hole_mass_mₑ": 0.52, "hole_masses_by_direction_mₑ": {"along a": 0.28, "along b": 0.71, "along c": 1.3}, "hole_density_of_states_mass_mₑ": 0.59, "effective_density_of_valence_states_at_300_K_per_cm3": 1.1e+19, "valence_top_at": "Γ", "distance_to_the_next_valence_band_eV": 0.04}, "ground_state": {"method": "r²SCAN+rVV10", "program": "our DFT code", "energy_above_hull_meV_per_atom": 0, "magnetic_order_without_4f_moments": "none"}, "notes_on_the_results": {"notes": ["The remaining notes are on the crystal's structure and ground state.", "The ground state's band edges weren't searched for again with spin–orbit coupling, so its gap with that may be too wide."]}, "run_times": {"this_property": ["Our DFT code, r²SCAN+rVV10 single point with band energies, 6 runs (12 atoms, 80 k-points): from 5 s (bands at 42 k-points) to 35 s (bands at 320 k-points) on 16 vCPUs, summing to 1.7 min.", "BoltzTraP2, band interpolation and Boltzmann transport (12 atoms, 6 bands, 545 irreducible k-points): 13 s on 4 vCPUs (Intel Xeon).", "Together these used 29 vCPU-minutes."]}}